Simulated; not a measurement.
{"formula": "RhGa5", "space_group": "I4/mcm", "property": "Bader charges", "method": {"name": "r²SCAN, with Bader's analysis of the density", "program": "our DFT code", "known_error": "In our tests on over 100 crystals, our DFT code's and VASP's mean charges of an element differed by 0.01 e in the median, and by about 0.3 e at most, in perchlorates, where our DFT code's match a calculation with all the electrons."}, "notes": ["Sites are numbered by element in the order of the structure's list, and are given only where an element's atoms differ by 0.05 e or more.", "A Bader charge is not an oxidation state: in a salt it's usually smaller, and in an alloy it also counts how the atoms share the space.", "Our own script averages the atoms' charges, and gives any maximum of the density on a bond between two like atoms of a non-metal or metalloid to those atoms.", "Electrons between the atoms, as in an electride, count as an atom's unless the density has a maximum there."], "values": {"mean_charges_e": {"Rh": -1.02, "Ga": 0.2}, "charges_of_unlike_sites_e": {"Ga1": 0.32, "Ga2": 0.17}, "mean_basin_volumes_Å3": {"Rh": 18.4, "Ga": 16.3}}, "structure": {"cell": {"a": 6.463, "c": 9.59}, "sites": [["Rh", "4a", 0, 0, 0.25], ["Ga", "4c", 0, 0, 0], ["Ga", "16l", 0.1494, 0.6494, 0.1425]], "relaxed_in": "r²SCAN", "starting_structure": "a calculated one, made by putting other elements into a structure from the Materials Project or the Crystallography Open Database and relaxing it with the learned potential PET-OMat"}, "ground_state": {"method": "r²SCAN", "program": "our DFT code", "energy_above_hull_meV_per_atom": 1, "magnetic_order": "none"}, "run_times": {"this_property": ["Our DFT code, r²SCAN single point with Bader charges (12 atoms, 432 k-points): 34 s on 4 vCPUs (AMD EPYC)."]}}